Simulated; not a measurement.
{"formula": "SrRhV2O8", "space_group": "P-3m1", "property": "optical response and colour of a metal", "method": {"name": "r²SCAN", "program": "dft", "known_error": "In our tests on 21 metals, its reflectance near 633 nm missed the measured one by 4 percentage points in the median, but by 19 to 28 in copper, TiN and AuAl₂, and in an earlier test by 38 in VN."}, "notes": ["The spectrum is that of independent particles, without local fields or spin–orbit coupling. The free electrons' damping isn't calculated, but taken as 0.1 eV. The transitions between bands are smeared by 0.1 eV, and their lifetimes, which would smooth peaks and dips, are left out.", "A reflectance is a flat surface's at normal incidence, and the colour is that of its mirror reflection in daylight. They and ε are means over polarisations. The film is free-standing and has that mean ε, and the sunlight is AM1.5G. The sphere is far smaller than the wavelength, and a value for a range is a mean over photon energy.", "These are the figures of the magnetic order that is given, and can change much with that order. The plasma energy and colour can be far off if the moments are false.", "The lowest plasmon is taken as the first energy at which ε₁ rises through zero with an ε₂ under 2, or under 5 if that zero is sharp. The strongest peak of energy loss can lie far higher.", "The remaining notes are on the crystal's structure and ground state.", "Without a U, r²SCAN can turn an insulating oxide or halide with moments into a metal.", "r²SCAN can give a metal moments that are too large, or that the real one lacks, and can choose the wrong order."], "caution": "The crystal's structure or ground state is in some doubt; see the notes after the results.", "structure": {"cell": {"a": 5.5, "c": 6.702}, "sites": [["Sr", "1a", 0, 0, 0], ["Rh", "1b", 0, 0, 0.5], ["V", "2d", "1/3", "2/3", 0.2446], ["O", "2d", "1/3", "2/3", 0.9998], ["O", "6i", 0.1599, 0.8401, 0.3194]], "relaxed_in": "r²SCAN", "starting_structure": "a calculated one from the Alexandria database"}, "values": {"unscreened_plasma_energy_of_free_electrons_eV": 0.99, "least_unscreened_plasma_energy_over_polarisations_eV": 0.39, "polarisation_of_plasmon_and_onset": "across c", "lowest_plasmon_eV": 0.87, "interband_onset_eV": null, "width_of_clear_window_above_plasmon_eV": 0.48, "reflectance_percent": {"450 nm": 16, "550 nm": 16, "633 nm": 14, "650 nm": 14}, "permittivity_at_633_nm": {"ε1": 4.6, "ε2": 0.89}, "interband_ε2": {"0.5 eV": 10, "0.75 eV": 0.39, "1 eV": 0.19, "1.25 eV": 1.1, "1.5 eV": 1.9, "2 eV": 0.84, "3 eV": 0.59, "5 eV": 5.6}, "colour_CIELAB": {"L*": 47, "a*": -5, "b*": 0, "C*": 5}, "sunlight_absorbed_by_an_opaque_piece_percent": 80, "daylight_through_a_10_nm_film_percent": 84, "width_of_hyperbolic_range_eV": 0.31, "absorption_of_a_small_sphere_in_water_um2_per_um3": {"400 to 700 nm": 3.9, "700 to 1350 nm": 2.6}, "mean_interband_ε2_from_800_to_2500_nm": 1.6}, "ground_state": {"method": "r²SCAN", "program": "dft", "energy_above_hull_meV_per_atom": 92, "magnetic_order": "ferromagnetic", "kind_of_order_is_decided_in_this_method": false}, "notes_on_the_results": {"notes": ["The free electrons' plasma energy is 0.99 eV (1.2 across c and 0.4 along c). The plasmon is given for light polarised across c, where the crystal conducts best. With the transitions between bands, the lowest plasmon lies at 0.87 eV, where that polarisation's ε₁ rises through zero and ε₂, with the free electrons' part, is 0.25. By axis, the lowest plasmons are: 0.87 eV across c and 7.68 eV (a zero at 7.00 eV is too damped) along c.", "Up to 8 eV, the mean ε₂ of the transitions between bands has 6 peaks, of which the lowest in energy and the most prominent are 1.9 at 1.5 eV, 7.3 at 3.8 eV, 6.6 at 4.9 eV and 7.3 at 6.4 eV. For light polarised across c, the ε₂ of the transitions between bands is already over 1 at 0.3 eV, the lowest energy that is looked at, so no onset is given. But it falls under 1 higher up. Counting only energies below 5 eV, it stays there longest from 1.56 eV, and that stretch ends at 2.31 eV. It stays under 1 from the plasmon up to 1.35 eV, which is a clear window of 0.48 eV.", "At 633 nm, depending on the polarisation, it reflects 15% across c and 12% along c, a contrast of 3 points.", "Between 0.5 and 5 eV, a small sphere of it in water absorbs with its most prominent peak at 0.75 eV, where its cross-section for each volume is 52 μm² per μm³ and ε is −3.2 + 0.90i for the polarisation that absorbs most. The sphere's plasmon needs ε₁ near −3.5 and a small ε₂.", "From 0.54 eV to 0.85 eV the crystal is hyperbolic: ε₁ is negative for one polarisation and positive for another, and in both larger in size than ε₂. The loss matters least at 0.76 eV, where ε is −2.8 + 0.77i across c and 6.2 + 0.04i along c. Its lower end is set by the negative ε₁, and just beyond it ε is −12 + 13i across c. Its upper end is set by the negative ε₁, and just beyond it ε is −0.22 + 0.27i across c.", "The remaining notes are on the crystal's structure and ground state.", "The magnetic order is undecided, since the lowest states are too close to rank with confidence.", "The Rh ions lie on a symmetry axis and, by a rough count from the net moment, may have their d level partly filled. Uniform strains that split it led to no clearly lower state, but no run started from a Jahn–Teller distortion that alternates from ion to ion. So r²SCAN could have missed a gap that needs such a distortion, or an order of the orbitals or charges.", "The ground state's Fermi level lies about 0.4 eV below a gap of about 1.6 eV, with 1 hole between them for every 12 atoms.", "The ground state leaves out spin–orbit coupling, which is strong on Rh, and can change or remove the moments, and with them the order and any gap."]}, "run_times": {"this_property": ["r²SCAN single point with independent-particle optics (12 atoms, 486 k-points, 125 bands, k·p interpolation between the k-points, spin-polarised): 47 s on 16 vCPUs (AMD EPYC)."]}}